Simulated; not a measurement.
{"formula": "Ti3Ni2Pd2Sb4", "space_group": "Pm", "property": "band gap", "method": {"name": "HSE06, without phonons or spin–orbit coupling, but for the values that name the coupling", "program": "dft", "known_error": "In our tests HSE06 closed several narrow gaps, of up to 0.3 eV, and an optical one of 0.75 eV. A zero can also be false where the real crystal has a lower symmetry."}, "structure": {"cell": {"a": 6.66, "b": 4.019, "c": 7.555, "beta": 90.54}, "sites": [["Ti", "1a", 0, 0, 0], ["Ti", "1a", 0.4758, 0, 0.9179], ["Ti", "1b", 0.557, 0.5, 0.4929], ["Ni", "1a", 0.4134, 0, 0.2603], ["Ni", "1b", 0.6269, 0.5, 0.1464], ["Pd", "1a", 0.8809, 0, 0.6364], ["Pd", "1b", 0.1716, 0.5, 0.777], ["Sb", "1a", 0.281, 0, 0.5724], ["Sb", "1a", 0.7932, 0, 0.3023], ["Sb", "1b", 0.2472, 0.5, 0.1279], ["Sb", "1b", 0.7536, 0.5, 0.8327]], "relaxed_in": "r²SCAN", "starting_structure": "a calculated one from the Open Quantum Materials Database"}, "values": {"band_gap_eV": 0.0, "band_gap_with_spin_orbit_eV": 0.0}, "ground_state": {"method": "r²SCAN", "program": "dft", "energy_above_hull_meV_per_atom": 134, "band_gap_eV": 0.0, "band_gap_with_spin_orbit_eV": 0.0, "magnetic_order": "none"}, "notes_on_the_results": {"notes": ["The valence and conduction bands overlap, by at least 0.34 eV.", "When HSE06 is made self-consistent with spin–orbit coupling, any gap is still under 0.05 eV."]}, "run_times": {"this_property": ["HSE06 single point with band energies (11 atoms, 72 k-points, bands at 10 k-points): 34 s on 16 vCPUs (AMD EPYC).", "HSE06+SOC single point with band energies (11 atoms, 72 k-points, bands at 3 k-points): 4.1 min on 32 vCPUs (Intel Xeon).", "Together these used 2.3 vCPU-hours."]}}